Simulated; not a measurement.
{"formula": "Cs6Bi4O9", "space_group": "P-1", "property": "band gap under pressure", "method": {"name": "r²SCAN, from cells of slightly less and more volume with the shape and atoms relaxed, at 0 K", "program": "dft", "known_error": "In our tests of r²SCAN on nine mostly stiff crystals without moments, the gap's dE/d ln V was on average 1.0 eV from the measured one and its dE/dP 7 meV per GPa, though a soft crystal's error per GPa can be many times that."}, "notes": ["The slopes leave out spin–orbit coupling, which can change them."], "caution": "Some of these results are doubtful; see the notes after them.", "structure": {"cell": {"a": 8.192, "b": 9.98, "c": 12.359, "alpha": 104.21, "beta": 94.29, "gamma": 91.57}, "sites": [["Cs", "2i", 0.0607, 0.2626, 0.2592], ["Cs", "2i", 0.1204, 0.0509, 0.6384], ["Cs", "2i", 0.121, 0.8636, 0.0567], ["Cs", "2i", 0.3481, 0.3554, 0.5523], ["Cs", "2i", 0.3846, 0.5411, 0.1354], ["Cs", "2i", 0.4331, 0.7487, 0.7531], ["Bi", "2i", 0.1107, 0.4334, 0.8547], ["Bi", "2i", 0.1674, 0.6675, 0.4127], ["Bi", "2i", 0.3615, 0.1408, 0.9297], ["Bi", "2i", 0.3884, 0.9589, 0.3686], ["O", "2i", 0.0574, 0.431, 0.686], ["O", "2i", 0.2093, 0.7745, 0.2918], ["O", "2i", 0.2036, 0.9776, 0.8574], ["O", "2i", 0.2096, 0.0943, 0.4046], ["O", "2i", 0.2446, 0.2209, 0.0683], ["O", "2i", 0.269, 0.5992, 0.8927], ["O", "2i", 0.2875, 0.2806, 0.8284], ["O", "2i", 0.3153, 0.5088, 0.364], ["O", "2i", 0.4022, 0.8775, 0.5094]], "relaxed_in": "r²SCAN", "starting_structure": "a measured one from the Crystallography Open Database"}, "values": {"gap_slope_with_pressure_meV_per_GPa": 43.5, "gap_slope_with_log_volume_eV": -0.9, "least_direct_gap_slope_with_log_volume_eV": -0.93, "hydrostatic_bulk_modulus_GPa": 20.8}, "ground_state": {"method": "r²SCAN", "program": "dft", "energy_above_hull_meV_per_atom": 9, "band_gap_eV": 2.85, "band_gap_with_spin_orbit_eV": 2.76, "magnetic_order": "none"}, "notes_on_the_results": {"notes": ["With 2% less and more volume (steps of 0.02 in ln V), and the shape and atoms relaxed, the pressure changes by +0.44 and −0.39 GPa, which is a bulk modulus of 20.8 GPa. Each 1% of volume changes a by 0.30%, b by 0.24% and c by 0.48%, and the angles too.", "The r²SCAN gap changes by +17 meV when squeezed and by −19 meV when stretched, so dE/d ln V is −0.90 eV and dE/dP is 43.5 meV per GPa.", "The least direct gap changes by +17 meV when squeezed and by −20 meV when stretched, so its dE/d ln V is −0.93 eV and its dE/dP is 44.9 meV per GPa.", "A slope of under 1 eV in the volume is within the method's error, so even its sign is unsure.", "The remaining notes are on the crystal's structure and ground state.", "Without spin–orbit coupling, a wide gap in r²SCAN of an oxide of Bi is typically within about 10% of the measured edge of absorption."]}, "run_times": {"this_property": ["r²SCAN relaxation in a fixed cell, 11 runs (38 atoms, 48 k-points): from 36 s (3 steps) to 6.1 min (6 steps) on 16 vCPUs, summing to 26 min.", "r²SCAN single point with band energies, 3 runs (38 atoms, 12 k-points, bands at 52 k-points): 21 to 64 s each on 16 vCPUs, summing to 1.9 min.", "Together these used 7.5 vCPU-hours."]}}